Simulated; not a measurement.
{"formula": "Sc4MgIr2Zn", "space_group": "R-3m", "property": "orbital make-up of the electronic states", "method": {"name": "r²SCAN, with Löwdin's projections of the states", "program": "our DFT code", "known_error": "In our tests on 61 crystals, our DFT code and VASP agreed within 0.05 eV on a centre and 1 point on a share nine times in ten, but another choice of orbitals often changes a share by 10 to 60% of itself, and typically moves a centre by 0.1 eV, or by 0.3 for an early metal's d and 0.7 for a metal's p."}, "notes": ["Our DFT code projects the states on free atoms' orbitals, made orthogonal by Löwdin's method, and our own script averages over energy, so counts and shares are approximate.", "A shell's centre is the mean energy of the middle 80% of its filled states, over all its element's atoms, and its marks are the means around their 10% and 90% points. Its count includes its share of the bonds, so a formally empty shell has one too.", "In our tests against measurement (in arXiv:1505.05245 and arXiv:2007.11150), r²SCAN put the d states of Zn and Cd 1.6 to 3.2 eV too high.", "Energies are from the Fermi level, and states are counted down to −12 eV, or −17 for Sc 3d and Zn 3d. A shell may have gaps between its marks, so its centre is a mean and needn't be a level. Weight in a distant band can pull a mark far out, and the centre too.", "Densities of states are of both spins, and are converged to about 5%, except beside narrow peaks and in dips. Those at the Fermi level are averaged over about 0.1 eV, so beside a steep edge they take in its tail.", "The rest of the states lies in shells that aren't named, such as most elements' outer s, or in no orbital, as between the atoms. Most metals' empty p shells aren't projected on, so their neighbours' counts and shares take in part of that weight.", "The d shell of Sc is wide enough to take in part of the neighbours' states, so its weight in the filled states and at the Fermi level can be too high.", "These states are calculated without spin–orbit coupling, which would split Ir 5d."], "structure": {"cell": {"a": 4.656, "c": 22.918}, "sites": [["Sc", "6c", 0, 0, 0.1276], ["Sc", "6c", 0, 0, 0.3779], ["Mg", "3a", 0, 0, 0], ["Ir", "6c", 0, 0, 0.252], ["Zn", "3b", 0, 0, 0.5]], "relaxed_in": "r²SCAN", "starting_structure": "a calculated one from the Alexandria database"}, "values": {"filled_shells": {"Sc 3d": {"electrons_per_atom": 2.0, "centre_eV": -2.11, "lower_mark_eV": -4.2, "upper_mark_eV": -0.3}, "Ir 5d": {"electrons_per_atom": 8.1, "centre_eV": -2.81, "lower_mark_eV": -3.6, "upper_mark_eV": -1.9}, "Zn 3d": {"electrons_per_atom": 9.9, "centre_eV": -7.45, "lower_mark_eV": -7.5, "upper_mark_eV": -7.4}}, "states_at_the_fermi_level_per_eV_per_atom": 0.6, "mean_states_per_eV_per_atom_in_ranges_from_the_fermi_level": {"−1.5 to 0 eV": 0.5, "−0.3 to 0 eV": 0.65, "0 to 0.3 eV": 0.59, "0 to 1.5 eV": 0.68}, "shares_at_the_fermi_level_percent": {"Sc 3d": 55, "Ir 5d": 11, "the rest": 34}, "states_at_the_fermi_level_per_eV_per_atom_of_its_element": {"Sc 3d": 0.66, "Ir 5d": 0.26, "Zn 3d": 0.02}}, "ground_state": {"method": "r²SCAN", "program": "our DFT code", "energy_above_hull_meV_per_atom": 27, "magnetic_order": "none"}, "notes_on_the_results": {"notes": ["Within 1.5 eV of the Fermi level the density of states, per eV and atom and averaged over about 0.1 eV, is highest (1.76) at the upper end of that range. Within 1.5 eV of the Fermi level it is lowest (0.050) at −1.45 eV."]}, "run_times": {"this_property": ["Our DFT code, r²SCAN single point with density of states (8 atoms, 9×9×9 k-mesh, 17×17×17 k-mesh for the density of states): 27 s on 16 vCPUs (AMD EPYC)."]}}